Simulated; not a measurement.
{"formula": "BaRh2Cu", "space_group": "R3m", "property": "magnetic moments under pressure", "method": {"name": "r²SCAN, from cells of slightly less and more volume with the shape and atoms relaxed, at 0 K", "program": "dft", "known_error": "In our tests of r²SCAN on three strongly magnetic metals, the net moment's fall with pressure was within 12% of the measured one in two of them, but three times too small in YFe₂, and in 29 crystals whose d ln m/d ln V was 1 or more, another meta-GGA found no magnetic order in half, and typically differed by a factor of two in the rest."}, "notes": ["The remaining notes are on the crystal's structure and ground state.", "r²SCAN can give a metal moments that are too large, or that the real one lacks, and can choose the wrong order."], "caution": "The crystal's structure or ground state is in some doubt; see the notes after the results.", "structure": {"cell": {"a": 4.359, "c": 16.445}, "sites": [["Ba", "3a", 0, 0, 0], ["Rh", "3a", 0, 0, 0.1839], ["Rh", "3a", 0, 0, 0.5084], ["Cu", "3a", 0, 0, 0.815]], "relaxed_in": "r²SCAN", "starting_structure": "a calculated one from the Alexandria database"}, "values": {"log_moment_slope_with_log_volume": 1.91, "hydrostatic_bulk_modulus_GPa": 73.2}, "ground_state": {"method": "r²SCAN", "program": "dft", "energy_above_hull_meV_per_atom": 0, "magnetic_order": "antiferromagnetic", "kind_of_order_is_decided_in_this_method": false}, "notes_on_the_results": {"notes": ["With 2% less and more volume (steps of 0.02 in ln V), and the shape and atoms relaxed, in the same magnetic order, the pressure changes by +1.52 and −1.41 GPa, which is a bulk modulus of 73.2 GPa. Each 1% of volume changes a by 0.22% and c by 0.56%.", "The integral of the spin density's size, which is 0.30 μB per atom, changes by −3.75% when squeezed and by +3.91% when stretched, so d ln m/d ln V is 1.91.", "The remaining notes are on the crystal's structure and ground state.", "The magnetic order is undecided, since the lowest states are too close to rank with confidence.", "The ground state leaves out spin–orbit coupling, which is strong on Rh, and can change or remove the moments, and with them the order and any gap."]}, "run_times": {"this_property": ["r²SCAN relaxation in a fixed cell, 5 runs (8 atoms, 578 k-points, spin-polarised): from 16 s (2 steps) to 25 s (4 steps) on 16 vCPUs (AMD EPYC), summing to 1.8 min."]}}